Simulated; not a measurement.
{"formula": "Al2CTe", "space_group": "I-42d", "property": "piezoelectric response", "method": {"name": "r²SCAN, from the Berry phases and stresses of strained cells, the Born charges and the vibrations at Γ, at 0 K", "program": "dft", "known_error": "In our tests of r²SCAN on three crystals like wurtzite, d₃₃ was 2 to 20% from the measured one, and a soft crystal's coefficients, or those whose electrons' and atoms' parts largely cancel, can be much further off."}, "notes": ["The coefficients are the independent ones of one domain, in Voigt's notation, with x along a and y in the plane of a and b. e is for a held strain, and d for a free crystal.", "The values leave out spin–orbit coupling.", "The remaining notes are on the crystal's structure and ground state.", "With spin–orbit coupling a gap in r²SCAN is usually too narrow, so it needn't be nearer the real one than the gap without."], "caution": "Some of these results are doubtful; see the notes after them.", "values": {"largest_longitudinal_e_C_per_m2": 0.21, "largest_longitudinal_d_pC_per_N": 1.5, "largest_shear_d_pC_per_N": 4.4, "size_of_hydrostatic_d_pC_per_N": 0.0, "largest_longitudinal_g_mV_m_per_N": 12.9, "largest_thickness_coupling_k2_percent": 0.2, "largest_shear_thickness_coupling_k2_percent": 0.5, "largest_clamped_film_e31f_C_per_m2": 0.28, "largest_harvesting_figure_GPa": 0.9, "e_C_per_m2": {"e14": 0.14, "e36": 0.28}, "d_pC_per_N": {"d14": 1.6, "d36": 4.4}, "elastic_constants_GPa": {"C11": 160, "C12": 54.4, "C13": 75.8, "C33": 135, "C44": 86.8, "C66": 64.0}}, "structure": {"cell": {"a": 5.453, "c": 10.042}, "sites": [["Al", "8d", 0.1352, 0.25, 0.125], ["C", "4a", 0, 0, 0], ["Te", "4b", 0, 0, 0.5]], "relaxed_in": "r²SCAN", "starting_structure": "a calculated one from the Alexandria database"}, "ground_state": {"method": "r²SCAN", "program": "dft", "energy_above_hull_meV_per_atom": 103, "magnetic_order": "none"}, "notes_on_the_results": {"notes": ["The longitudinal e is largest in size along (x, y, z) = (0.58, 0.58, 0.58), at +0.21 C/m². Of that, +0.79 comes from the electrons with the atoms held, and −0.58 from the atoms' shifts.", "A plate's most nearly longitudinal thickness vibration has a coupling k² of up to 0.2%, with the plate's normal along (x, y, z) = (0.56, 0.56, 0.61). Along it, the static permittivity with the cell held is 12.6, and the stiffness against stretching is 203 GPa. A shear thickness vibration's k² is up to 0.5%, with the normal along (x, y, z) = (0.71, 0.00, 0.70). Its motion is along (x, y, z) = (0.00, 1.00, 0.00), with an e of 0.21 C/m² in size and a stiffness at zero field of 75.3 GPa. The static permittivity along that normal is 12.2.", "In a film that its substrate holds in the plane, the transverse coefficient e₃₁,f, which is the charge on its faces for a stretch in the plane, is up to 0.28 C/m² in size, with the film's normal along c. With that normal, e₃₁,f is −0.28 C/m² for a stretch along (x, y, z) = (0.71, −0.71, 0.00), against +0.28 for one across that. Of the −0.28, −0.69 comes from the electrons with the atoms held, and +0.41 from the atoms' shifts, to which the vibration at 713 cm⁻¹ (75% C and 25% Al, by kinetic energy) gives +0.35. The harvesting figure e₃₁,f²/ε is up to 0.9 GPa, with the normal along c, where the film's relative permittivity is 10.5.", "In size, the largest longitudinal d is 1.5 pC/N, along (x, y, z) = (0.58, 0.58, 0.58). The largest voltage coefficient g of a plate with electrodes on its faces, which is d over the free crystal's permittivity, both along its normal, is 12.9 mV m/N, along (x, y, z) = (0.56, 0.56, 0.61). The largest shear coefficient of any cut is 4.4 pC/N in size, with the field along c, and the shear in the plane normal to the field. The crystal isn't polar, so an equal pressure on all sides gives no polarisation.", "The electrons' and the atoms' parts largely cancel, so e and the figures that follow from it are rough.", "The remaining notes are on the crystal's structure and ground state.", "Without spin–orbit coupling, a narrow gap in r²SCAN of a compound of Sb, Te, Hg or Tl can be too wide as well as too narrow."]}, "run_times": {"this_property": ["r²SCAN DFPT Γ-point phonons, permittivity and Born charges with their ground state (8 atoms, 147 k-points, 8×8×8 k-mesh for the density and further k-points of its own for the field's response): 32 s on 16 vCPUs (AMD EPYC).", "r²SCAN single point with Berry-phase polarisation, 5 runs (8 atoms, 6×6×6 k-mesh): 14 to 23 s each on 4 vCPUs (AMD EPYC), summing to 93 s.", "Together these used 15 vCPU-minutes."]}}